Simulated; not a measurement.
{"formula": "Pb2InTaO6", "space_group": "C2/m", "property": "spin–orbit splittings at the band edges", "method": {"name": "r²SCAN with spin–orbit coupling", "program": "dft", "known_error": "In our tests on 11 semiconductors with no atom heavier than tellurium, r²SCAN's split-off energies were typically 5% under the measured ones (in Carrier and Wei, arXiv:cond-mat/0403409), while its gaps are usually too narrow, and its spin splittings have had only one test against measurement (Sakano et al., arXiv:1205.3005)."}, "notes": ["The bands, and so the gap, were made self-consistent with spin–orbit coupling, with no atom moved.", "The crystal has an inversion, which with time reversal keeps every level twofold, so no band's spins are split.", "Coordinates of k are in the reciprocal axes of the conventional cell.", "The remaining notes are on the crystal's structure and ground state.", "The gap in r²SCAN is typically 20 to 30% too narrow, by our tests.", "With spin–orbit coupling a gap in r²SCAN is usually too narrow, so it needn't be nearer the real one than the gap without."], "structure": {"cell": {"a": 9.931, "b": 5.778, "c": 5.846, "beta": 125.37}, "sites": [["Pb", "4i", 0.2479, 0, 0.7306], ["In", "2a", 0, 0, 0], ["Ta", "2d", 0, 0.5, 0.5], ["O", "4i", 0.2618, 0, 0.1909], ["O", "8j", 0.0435, 0.2573, 0.3063]], "relaxed_in": "r²SCAN", "starting_structure": "a calculated one, made by putting other elements into a structure from the Materials Project or the Crystallography Open Database and relaxing it with the learned potential PET-OMat"}, "values": {"r²SCAN_gap_without_the_coupling_eV": 2.73, "r²SCAN_gap_with_the_coupling_eV": 2.43, "valence_top_at": "zone-boundary point k = (0.5, 0.5, −0.5)", "conduction_bottom_at": "zone-boundary point k = (1, 0, 0)", "valence_spin_splitting_meV": 0, "valence_spin_splitting_coefficient_α_eV_Å": 0, "conduction_spin_splitting_meV": 0, "conduction_spin_splitting_coefficient_α_eV_Å": 0}, "ground_state": {"method": "r²SCAN", "program": "dft", "energy_above_hull_meV_per_atom": 38, "magnetic_order": "none"}, "notes_on_the_results": {"notes": ["Without the coupling, neither edge is a threefold level that lies clear of the other bands, so no split-off energy is given."]}, "run_times": {"this_property": ["r²SCAN+SOC single point with band energies (10 atoms, 4×4×4 k-mesh, with a search for the band edges over many further k-points): 8 s on 16 vCPUs (AMD EPYC)."]}}